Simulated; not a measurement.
{"formula": "V6MoCr", "space_group": "Cmmm", "property": "magnetic ground state among collinear orders", "method": {"name": "r²SCAN", "program": "dft", "known_error": "On metals of V to Ni other than oxides and halides in our tests, it told rightly whether a magnet has a net moment or is an antiferromagnet in 82 of 96, made strong magnets' net moments 14% too large on average, and gave moments to 13 of 22 that have no magnetic order. Its competing phases and elements may have used any of our builds. Put on one zero, their energies agreed within 0.13 meV per atom in nine of ten, but about one magnetic run in fifty ended in another state."}, "notes": ["The moments are spins alone, and a site's is that within a sphere whose radius is about 0.4 of its atom's shortest bond.", "A label such as V2 counts that element's sites, in the structure's order.", "r²SCAN puts the magnetic metals Cr, Fe and Co too low in energy beside many of their compounds, so one that has been made can seem unstable, most of all where that element is among its competing phases.", "Plain r²SCAN's moments in the antiferromagnetic metals that we tested were about right where the measured ones are large, but 1 to 2 μB too high where those are about 2 μB or less. Plain r²SCAN also gives moments, small or large, to many metals that have no magnetic order."], "caution": "Some of these results are doubtful; see the notes after them.", "structure": {"cell": {"a": 6.008, "b": 8.62, "c": 4.137}, "sites": [["V", "4e", 0.25, 0.25, 0], ["V", "4h", 0.2523, 0, 0.5], ["V", "4j", 0, 0.2554, 0.5], ["Mo", "2a", 0, 0, 0], ["Cr", "2b", 0.5, 0, 0]], "relaxed_in": "r²SCAN", "starting_structure": "a calculated one from the Alexandria database"}, "values": {"magnetic_order": "antiferromagnetic", "kind_of_order_is_decided_in_this_method": true, "net_moment_μB_per_formula_unit": 0.0, "site_moments_μB": {"V2": [0.62, -0.62], "V3": [0.1, -0.1], "Mo": [0.2, -0.2], "Cr": [1.62, -1.62]}, "list_of_orders": [{"order": "the ground state's order (spins opposed in all of the Cr–V2 pairs at 2.54 Å)", "energy_meV_per_magnetic_atom": -13.2}, {"order": "parallel spins (0.1 μB on V and 0.5 μB on Cr)", "energy_meV_per_magnetic_atom": -0.1}, {"order": "no moments", "energy_meV_per_magnetic_atom": 0}]}, "ground_state": {"method": "r²SCAN", "program": "dft", "energy_above_hull_meV_per_atom": 35}, "notes_on_the_results": {"notes": ["By their coarse meshes of k-points, the list's energies can be several meV off.", "Spins are opposed in all of the Cr–V2 pairs at 2.55 Å and in none of the V2–V2 pairs at 2.98 Å. The spins form alternating (011) layers, 1.9 Å apart.", "This is the lowest state found from 21 collinear starts. The list's distances and energies, per magnetic atom, are from rougher runs with fewer k-points, on the structure relaxed from parallel spins. With the two compared states relaxed and with the full k-points, this state lies 16.2 meV per magnetic atom below parallel spins. The atoms that count as magnetic here are 1/3 of the V and all of the Cr."]}}